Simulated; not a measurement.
{"formula": "CrRh12Pt3", "space_group": "P4/mmm", "property": "magnetocrystalline anisotropy and orbital moments", "method": {"name": "r²SCAN with spin–orbit coupling, in the projected form, by second variation, summed by tetrahedra", "program": "dft", "known_error": "On 20 ferromagnetic metals in our tests, given their measured structures and orders, it had the measured easy direction for 16 and the anisotropy constant within a factor of two for 10, but another order can reverse its sign. r²SCAN has no unique form for spins that can tilt. On 60 random magnets with small cells, in the DFT code but with smearing, older PAW data and coarser k-meshes, the spin–orbit part in its multicollinear form, which we trust less, differed from the projected form's by a median of 21%, and had the other sign for 6. In the projected form, second variation came within 10% of self-consistent runs for 56 of the 58 of those that had both."}, "notes": ["With so heavy an element, second variation can be a third off a self-consistent result.", "The anisotropy is for 0 K, and includes the dipolar energy. We haven't tested the orbital moments against measurements.", "An element's sites are numbered as they come in the structure.", "The remaining notes are on the crystal's structure and ground state.", "r²SCAN puts the magnetic metals Cr, Fe and Co too low in energy beside many of their compounds, so one that has been made can seem unstable, most of all where that element is among its competing phases.", "r²SCAN can give a metal moments that are too large, or that the real one lacks, and can choose the wrong order."], "structure": {"cell": {"a": 3.82, "c": 15.314}, "sites": [["Cr", "1a", 0, 0, 0], ["Rh", "1c", 0.5, 0.5, 0], ["Rh", "1d", 0.5, 0.5, 0.5], ["Rh", "2h", 0.5, 0.5, 0.2476], ["Rh", "4i", 0, 0.5, 0.1211], ["Rh", "4i", 0, 0.5, 0.3745], ["Pt", "1b", 0, 0, 0.5], ["Pt", "2g", 0, 0, 0.2498]], "relaxed_in": "r²SCAN", "starting_structure": "a calculated one from the Alexandria database"}, "values": {"anisotropy_constant_MJ_per_m3": 1.29, "anisotropy_energy_meV_per_magnetic_atom": 1.8, "easy_axis": "c", "direction_is_clear_of_the_k_point_error": true, "orbital_moments_μB": {"spins along c": {"Cr": 0.02, "Rh1": 0.04, "Rh2": 0.005, "Rh3": 0.022, "Rh4": 0.031, "Rh5": 0.009, "Pt2": 0.011}, "spins along a": {"Cr": 0.016, "Rh1": 0.033, "Rh2": 0.002, "Rh3": 0.026, "Rh4": 0.031, "Rh5": 0.013, "Pt2": 0.013}}}, "ground_state": {"method": "r²SCAN", "program": "dft", "energy_above_hull_meV_per_atom": 27, "magnetic_order": "ferrimagnetic"}, "notes_on_the_results": {"notes": ["Spin–orbit coupling is added to the collinear state by second variation. In r²SCAN the spin moments within atomic spheres are Cr 2.57, Rh1 −0.28, Rh2 0.04, Rh3 −0.27, Rh4 −0.33, Rh5 −0.08, Pt2 −0.15 μB. The magnetic atoms are taken to be those of Cr.", "The easy axis is c. Spins at right angles to it, along a, cost 1.80 meV per magnetic atom more, so K = 1.29 MJ/m³, to within about 0.13 from the k-points and how they are summed.", "In meV per magnetic atom, the energy along a less that along c is made of +1.47 from spin–orbit coupling in second variation with smearing, +0.36 from removing the smearing and −0.03 from the dipolar fields between the atoms (without a sample's shape). Half the change in each element's spin–orbit energy is Cr −0.02, Rh +0.51, Pt +0.76. That splits what two elements cause together equally between them, and would add up to the first part if second order were exact.", "Orbital moments are means over a site's atoms, projected on orthogonalised (Löwdin) atomic orbitals, in second variation, and positive where parallel to the atom's spin.", "The dipolar part is summed over the spin density of the run without spin–orbit coupling. It leaves out each atom's field on itself, taking an atom to be all the points that lie nearest to it.", "In its projected form, r²SCAN sees the spin density only along the direction that is being tested, so a tilt of the spins away from that direction has no exchange field.", "The finest k-mesh has 5,400 points. The directions' energies are summed on it by tetrahedra, which have no smearing but converge more slowly with the k-mesh. The density, the spin and orbital moments and the elements' shares have a Gaussian smearing of 0.1 eV. The PAW data and the cutoff, of 627 eV, are the defaults of the DFT code."]}, "run_times": {"this_property": ["r²SCAN single point (16 atoms, 200 k-points, spin-polarised): 68 s on 8 vCPUs (Intel Xeon).", "NumPy and SciPy, dipolar sum over the spin density: 8 s on 8 vCPUs (Intel Xeon).", "r²SCAN single point with force-theorem magnetic anisotropy, continued from the converged state, 2 runs (16 atoms, 200 k-points, spin-polarised): 7.5 min (1,600-point k-mesh for the non-self-consistent bands) and 14 min (5,400-point k-mesh for the non-self-consistent bands) on 8 vCPUs (Intel Xeon).", "Together these used 3.1 vCPU-hours."]}}